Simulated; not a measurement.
{"formula": "KPbTaSe4", "space_group": "P2_1/m", "property": "orbital make-up of the electronic states", "method": {"name": "r²SCAN+rVV10, with Löwdin's projections of the states", "program": "our DFT code", "known_error": "In our tests on 61 crystals, our DFT code and VASP agreed within 0.05 eV on a centre and 1 point on a share nine times in ten, but another choice of orbitals often changes a share by 10 to 60% of itself, and typically moves a centre by 0.1 eV, or by 0.3 for an early metal's d and 0.7 for a metal's p."}, "notes": ["Our DFT code projects the states on free atoms' orbitals, made orthogonal by Löwdin's method, and our own script averages over energy, so counts and shares are approximate.", "A shell's centre is the mean energy of the middle 80% of its filled states, over all its element's atoms, and its marks are the means around their 10% and 90% points. Its count includes its share of the bonds, so a formally empty shell has one too.", "Energies are from the valence-band top, and states are counted down to −17 eV. A shell may have gaps between its marks, so its centre is a mean and needn't be a level. Weight in a distant band can pull a mark far out, and the centre too.", "The shares of the highest filled and the lowest empty state are means over any states that are degenerate with them. Those within 0.3 eV can differ, since a flatter band nearby can outweigh that state.", "The rest of the states lies in shells that aren't named, such as most elements' outer s, or in no orbital, as between the atoms. Most metals' empty p shells aren't projected on, so their neighbours' counts and shares take in part of that weight.", "These states are calculated without spin–orbit coupling, which would split Pb 6p, Se 4p and Ta 5d.", "The remaining notes are on the crystal's structure and ground state.", "The gap in r²SCAN+rVV10 is typically 20 to 30% too narrow, by our tests.", "With spin–orbit coupling a gap in r²SCAN+rVV10 is usually too narrow, so it needn't be nearer the real one than the gap without."], "values": {"filled_shells": {"K 3p": {"electrons_per_atom": 6.0, "centre_eV": -13.19, "lower_mark_eV": -13.3, "upper_mark_eV": -13.0}, "Pb 6s": {"electrons_per_atom": 2.0, "centre_eV": -6.9, "lower_mark_eV": -8.4, "upper_mark_eV": -1.4}, "Pb 6p": {"electrons_per_atom": 1.5, "centre_eV": null, "lower_mark_eV": null, "upper_mark_eV": -1.2}, "Ta 5d": {"electrons_per_atom": 3.7, "centre_eV": null, "lower_mark_eV": null, "upper_mark_eV": -1.2}, "Se 4p": {"electrons_per_atom": 4.6, "centre_eV": -1.73, "lower_mark_eV": -3.2, "upper_mark_eV": -0.4}}, "shares_within_0.3_eV_of_the_valence_band_top_percent": {"Se 4p": 91, "Pb 6s": 4, "Ta 5d": 3, "Pb 6p": 1, "the rest": 2}, "shares_within_0.3_eV_of_the_conduction_band_bottom_percent": {"Ta 5d": 51, "Pb 6p": 25, "Se 4p": 17, "the rest": 7}, "shares_of_the_highest_filled_state_percent": {"Se 4p": 97, "Ta 5d": 1, "the rest": 2}, "shares_of_the_lowest_empty_state_percent": {"Ta 5d": 54, "Pb 6p": 33, "Se 4p": 7, "the rest": 5}}, "structure": {"cell": {"a": 7.121, "b": 7.212, "c": 8.796, "beta": 107.12}, "sites": [["K", "2e", 0.2378, 0.25, 0.4335], ["Pb", "2e", 0.2529, 0.25, 0.9388], ["Ta", "2e", 0.7108, 0.25, 0.8094], ["Se", "2e", 0.9117, 0.25, 0.0802], ["Se", "2e", 0.9126, 0.25, 0.6344], ["Se", "4f", 0.491, 0.5086, 0.764]], "relaxed_in": "r²SCAN+rVV10", "starting_structure": "a calculated one from the Alexandria database"}, "ground_state": {"method": "r²SCAN+rVV10", "program": "our DFT code", "energy_above_hull_meV_per_atom": 25, "magnetic_order": "none"}, "notes_on_the_results": {"notes": ["Part of Pb 6p lies far down, among the s bands, which pull its lower mark down to −11.2 eV, and can pull its centre too, which comes out at −3.29 eV, so neither is given as a value.", "Part of Ta 5d lies far down, among the s bands, which pull its lower mark down to −7.8 eV, and can pull its centre too, which comes out at −2.37 eV, so neither is given as a value.", "The highest energy at which K 3p holds most of the states is −13.08 eV, and the next band begins 0.25 eV above that."]}, "run_times": {"this_property": ["Our DFT code, r²SCAN+rVV10 single point with density of states (14 atoms, 48 k-points, 448-point k-mesh for the density of states): 61 s on 16 vCPUs (Intel Xeon)."]}}